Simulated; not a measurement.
{"material": "amorphous SiO₂/largely crystalline HfO₂ with an oxide layer of 75% Mg and 25% Y", "family": "dipole layers between amorphous silica and largely crystalline hafnia", "design": {"dopant": "Mg", "codopant": "Y", "share": 25}, "added_cations_1e14_per_cm2": {"Mg": 5.44, "Y": 1.81}, "method": "Learned potentials made this structure. NEP89 quenched the two films, and PET-MAD relaxed them, and then, with every mass set to 25 u, melted the middle of the stack at 5000 K, held it at 3200 K for 4.5 ps, cooled it to 1400 K in 9 ps and then to 100 K, and relaxed it. r²SCAN at 500 eV (PAW, Γ point, dipole correction) then relaxed it for up to 12 steps, towards 0.12 eV/Å. Atoms tagged 0 stayed where the potentials put them, and those tagged 2 moved as one body. The undoped stacks' and crystalline oxides' values were calculated beforehand in the DFT code, with the same PAW files. A threshold shift is the vacuum step of a blank, which is the same stack with a layer of HfO₂, less this stack's.", "check_against_measurements": "This method missed its check: for six elements, differences between mean shifts were 0.32 V off, where 0.25 was allowed and predicting no change gives 0.44. That supports a large change's direction, and not its size. The other quantities are unchecked. Measured with Y alone, in other stacks: −0.14 V for 0.1 nm of its oxide, and −0.22 V for 0.7 nm (Zheng et al., IEEE Transactions on Electron Devices, 2022).", "limits": "There is no silicon channel, gate metal or fixed charge, and the layer was put at the interface by hand. The potentials have no explicit long-range electrostatics. PET-MAD's energies favour large dipoles more than r²SCAN's do, so it probably exaggerates differences between layers. The slab's free faces can set its gap. The melt's height is fixed by an assumed volume for each oxide, which the added thickness mostly repeats.", "note": "This is one small glass. Its step scatters from glass to glass by 0.6 to 1.2 V, depending on the layer, so only the mean of many is a prediction. A state's shares are as the DFT code divides it among the atoms, and another division would give other shares.", "zero_of_the_shifts": "The blank only adds HfO₂ to HfO₂, which should shift nothing, yet its vacuum step lies 0.26 ± 0.05 V from that of the stack with no layer, for an unknown cause. So the zero of these shifts is unsure by about that much, and those from the blank were mostly more negative than the measured ones.", "threshold_shift_of_all_cells_V": {"mean": -0.3, "standard_error": 0.068, "cells": 128, "mean_from_the_stack_with_no_layer": -0.035}, "r2SCAN": {"vacuum_step_hafnia_less_silica_eV": -0.511, "slab_gap_eV": 4.031, "highest_filled_state_shares": {"O": 0.93, "Si": 0.0, "Hf": 0.06, "Mg": 0.0, "Y": 0.0}, "lowest_empty_state_shares": {"O": 0.61, "Si": 0.09, "Hf": 0.21, "Mg": 0.06, "Y": 0.03}, "threshold_shift_V": -0.951, "largest_force_left_eV_per_angstrom": 0.093, "dopants": {"Mg": {"effective_coordination_number": 4.44, "oxygen_bond_angstrom": 2.039, "share_of_its_oxygens_on_Si": 0.5, "share_of_its_oxygens_on_Hf": 0.75}, "Y": {"effective_coordination_number": 5.42, "oxygen_bond_angstrom": 2.272, "share_of_its_oxygens_on_Si": 0.46, "share_of_its_oxygens_on_Hf": 0.69}}, "Si_O_Si_bridges": 38, "oxygens_on_one_Si": 20, "O_O_bonds": 0}, "structure_from_the_learned_potentials": {"cell_angstrom": [10.5, 10.5, 28.0], "elements": "O Si O O O O O O O O O O O Si Si Si O O Si Si O O O O Si Si O Si Si O Si O Si O O O O Si O Si Si O O O Si O O O O O Si O O O O O O O Si O Si O Si O O Si Si Si Si O O O Hf O O Hf Hf O O O O O O O O O O O O Hf O O O Hf O Hf O O O O O O Hf O Hf O O Hf Hf Hf O O Hf O O O Hf Hf O O O O Hf O Hf Hf O Hf O Hf O Hf O O Hf Hf O O O Hf O O O Hf Mg O O Y O Mg O O O Mg Mg O Mg O Mg Y O", "tags": "01100111000100001100110111110001100100111000001010010110000111100011001111121122222111212221111211212221112211212222112211212122112221122211121211111111111111111", "positions_angstrom": [[9.02, 7.674, 5.898], [1.856, 9.521, 15.668], [4.027, 7.892, 9.825], [6.569, 7.898, 8.508], [5.704, 0.952, 7.55], [2.676, 8.574, 12.872], [7.938, 9.852, 12.293], [2.697, 1.41, 9.87], [7.184, 9.766, 5.96], [5.627, 4.313, 5.332], [6.888, 3.154, 7.217], [4.147, 6.668, 12.229], [9.786, 10.264, 5.858], [10.114, 6.482, 6.236], [3.222, 9.884, 6.178], [6.782, 3.162, 5.588], [10.3, 0.572, 11.027], [3.674, 1.586, 14.561], [4.653, 4.762, 6.598], [9.652, 3.538, 5.872], [5.946, 6.238, 10.384], [1.883, 9.41, 9.684], [3.261, 10.345, 7.73], [5.683, 2.679, 9.604], [4.969, 7.395, 11.028], [2.427, 7.833, 9.567], [9.167, 1.353, 13.148], [9.464, 0.011, 12.268], [9.175, 4.836, 8.494], [6.327, 1.685, 5.098], [5.993, 0.391, 6.026], [7.11, 9.962, 9.846], [2.161, 1.464, 14.014], [0.166, 2.249, 5.731], [3.303, 5.57, 6.173], [2.153, 0.979, 12.434], [5.41, 5.811, 7.564], [2.508, 6.942, 6.59], [5.684, 8.689, 11.701], [6.565, 2.435, 10.962], [7.852, 8.657, 9.207], [2.224, 7.022, 8.183], [3.272, 8.268, 6.098], [9.987, 6.098, 7.828], [8.67, 9.215, 6.388], [1.891, 0.118, 5.557], [8.505, 7.678, 10.285], [4.352, 3.371, 7.434], [5.994, 0.985, 11.665], [10.084, 5.055, 5.426], [0.534, 0.724, 6.26], [9.57, 4.496, 10.041], [1.067, 7.062, 5.879], [3.72, 2.966, 11.957], [10.386, 9.292, 12.844], [8.748, 9.251, 8.01], [8.274, 3.358, 5.017], [9.363, 3.619, 7.456], [5.638, 2.512, 8.023], [6.452, 3.592, 12.052], [6.618, 10.012, 11.358], [4.633, 6.752, 15.615], [2.512, 7.038, 12.402], [4.597, 10.316, 5.458], [0.81, 0.624, 7.89], [6.348, 6.304, 8.763], [2.497, 2.242, 11.306], [5.364, 5.281, 15.461], [2.168, 0.381, 8.78], [7.698, 5.417, 8.758], [1.378, 0.343, 14.877], [1.808, 7.088, 10.894], [8.701, 5.044, 14.675], [1.954, 4.463, 16.656], [9.082, 8.569, 17.526], [1.979, 0.875, 22.551], [4.972, 0.476, 15.654], [8.794, 3.876, 16.225], [3.728, 7.274, 22.982], [3.728, 10.081, 22.923], [7.227, 10.083, 22.931], [7.23, 2.024, 22.981], [3.729, 4.832, 22.928], [0.9, 8.257, 15.402], [6.378, 1.815, 14.915], [3.63, 4.034, 19.22], [8.968, 4.878, 20.975], [3.537, 1.003, 19.078], [8.977, 7.6, 21.167], [8.978, 0.878, 22.553], [5.477, 10.126, 20.97], [1.686, 9.585, 17.27], [0.35, 8.834, 19.324], [4.077, 7.769, 17.491], [10.441, 5.958, 18.435], [1.979, 6.126, 22.555], [9.689, 6.503, 15.648], [3.446, 9.263, 15.534], [8.967, 10.127, 20.969], [5.459, 1.365, 17.432], [7.226, 4.834, 22.936], [5.477, 4.878, 20.974], [5.48, 0.877, 22.555], [5.488, 9.336, 17.107], [5.433, 4.725, 18.825], [7.145, 9.434, 19.348], [3.728, 2.022, 22.981], [0.229, 3.463, 21.455], [2.314, 4.545, 14.773], [1.728, 4.841, 18.64], [1.976, 4.874, 20.973], [1.462, 2.909, 14.139], [3.73, 8.712, 21.452], [1.979, 2.347, 21.163], [5.479, 7.599, 21.17], [1.976, 10.123, 20.968], [9.735, 2.75, 11.546], [0.322, 7.63, 17.521], [0.226, 10.082, 22.921], [0.229, 7.274, 22.981], [7.243, 3.773, 19.106], [0.107, 0.96, 18.901], [0.229, 8.711, 21.451], [1.867, 6.025, 13.464], [7.228, 3.468, 21.458], [9.089, 10.129, 18.857], [7.23, 7.276, 22.983], [3.729, 3.463, 21.455], [0.346, 3.626, 19.344], [5.27, 10.438, 18.893], [0.23, 2.023, 22.98], [8.977, 6.128, 22.558], [5.481, 2.35, 21.169], [8.639, 6.764, 13.213], [9.578, 8.088, 14.335], [5.48, 6.127, 22.559], [8.979, 2.351, 21.167], [0.227, 4.832, 22.926], [5.775, 9.795, 14.315], [1.818, 0.087, 19.016], [2.326, 6.858, 17.872], [1.978, 7.597, 21.165], [3.832, 8.923, 19.198], [7.228, 8.716, 21.455], [9.154, 4.56, 18.951], [5.312, 6.605, 18.415], [1.145, 3.067, 11.144], [7.278, 2.532, 16.904], [8.108, 0.605, 17.419], [4.462, 8.372, 14.043], [8.353, 9.388, 14.999], [6.741, 5.369, 14.653], [5.63, 4.403, 16.814], [7.487, 0.401, 14.057], [1.457, 9.761, 11.729], [4.292, 4.379, 14.567], [7.47, 9.281, 16.726], [9.231, 4.208, 12.851], [5.094, 2.904, 13.368], [8.216, 5.758, 11.369], [8.098, 2.224, 10.527]]}, "structure_after_r2SCAN": {"cell_angstrom": [10.5, 10.5, 28.0], "elements": "O Si O O O O O O O O O O O Si Si Si O O Si Si O O O O Si Si O Si Si O Si O Si O O O O Si O Si Si O O O Si O O O O O Si O O O O O O O Si O Si O Si O O Si Si Si Si O O O Hf O O Hf Hf O O O O O O O O O O O O Hf O O O Hf O Hf O O O O O O Hf O Hf O O Hf Hf Hf O O Hf O O O Hf Hf O O O O Hf O Hf Hf O Hf O Hf O Hf O O Hf Hf O O O Hf O O O Hf Mg O O Y O Mg O O O Mg Mg O Mg O Mg Y O", "tags": "01100111000100001100110111110001100100111000001010010110000111100011001111121122222111212221111211212221112211212222112211212122112221122211121211111111111111111", "positions_angstrom": [[9.02, 7.674, 5.898], [1.748, 9.83, 15.422], [4.006, 7.995, 9.768], [6.569, 7.898, 8.508], [5.704, 0.952, 7.55], [2.605, 8.684, 12.721], [7.955, 9.987, 12.154], [2.764, 1.416, 9.838], [7.184, 9.766, 5.96], [5.627, 4.313, 5.332], [6.888, 3.154, 7.217], [4.13, 6.796, 12.168], [9.786, 10.264, 5.858], [10.114, 6.482, 6.236], [3.222, 9.884, 6.178], [6.782, 3.162, 5.588], [10.378, 0.767, 11.023], [3.275, 2.214, 14.674], [4.653, 4.762, 6.598], [9.652, 3.538, 5.872], [5.907, 6.309, 10.365], [1.842, 9.439, 9.673], [3.261, 10.345, 7.73], [5.734, 2.75, 9.575], [4.95, 7.507, 10.966], [2.404, 7.866, 9.548], [9.063, 1.562, 13.044], [9.433, 0.224, 12.196], [9.175, 4.836, 8.494], [6.327, 1.685, 5.098], [5.993, 0.391, 6.026], [7.042, 10.029, 9.755], [1.91, 1.769, 13.891], [0.166, 2.249, 5.731], [3.303, 5.57, 6.173], [2.228, 1.152, 12.393], [5.41, 5.811, 7.564], [2.508, 6.942, 6.59], [5.654, 8.822, 11.643], [6.726, 2.57, 10.851], [7.818, 8.701, 9.196], [2.224, 7.022, 8.183], [3.272, 8.268, 6.098], [9.987, 6.098, 7.828], [8.67, 9.215, 6.388], [1.891, 0.118, 5.557], [8.468, 7.759, 10.294], [4.352, 3.371, 7.434], [6.116, 1.172, 11.589], [10.084, 5.055, 5.426], [0.534, 0.724, 6.26], [9.596, 4.582, 10.045], [1.067, 7.062, 5.879], [3.785, 3.134, 11.852], [10.338, 9.535, 12.839], [8.748, 9.251, 8.01], [8.274, 3.358, 5.017], [9.363, 3.619, 7.456], [5.638, 2.512, 8.023], [6.625, 3.844, 11.821], [6.605, 10.145, 11.281], [4.732, 7.221, 15.318], [2.491, 7.119, 12.344], [4.597, 10.316, 5.458], [0.81, 0.624, 7.89], [6.348, 6.304, 8.763], [2.58, 2.362, 11.208], [5.376, 5.714, 15.183], [2.168, 0.381, 8.78], [7.698, 5.417, 8.758], [1.129, 0.652, 14.738], [1.799, 7.072, 10.836], [8.778, 5.375, 14.633], [1.894, 4.727, 16.375], [9.096, 9.101, 17.185], [1.894, 1.369, 22.236], [4.786, 0.957, 15.383], [8.762, 4.367, 16.318], [3.643, 7.768, 22.668], [3.643, 10.574, 22.609], [7.142, 10.576, 22.616], [7.145, 2.518, 22.667], [3.644, 5.325, 22.614], [0.808, 8.558, 15.193], [6.22, 2.277, 14.635], [3.574, 4.49, 18.931], [8.884, 5.372, 20.66], [3.451, 1.466, 18.775], [8.892, 8.093, 20.853], [8.893, 1.371, 22.239], [5.392, 10.62, 20.655], [1.726, 9.87, 17.032], [0.273, 9.312, 19.043], [3.982, 8.205, 17.208], [10.404, 6.39, 18.261], [1.894, 6.619, 22.241], [9.558, 6.909, 15.646], [3.327, 9.7, 15.173], [8.882, 10.62, 20.655], [5.341, 1.831, 17.137], [7.141, 5.327, 22.622], [5.392, 5.371, 20.66], [5.395, 1.37, 22.24], [5.311, 9.83, 16.781], [5.361, 5.22, 18.556], [7.058, 9.861, 18.959], [3.643, 2.516, 22.666], [0.144, 3.956, 21.141], [2.378, 4.521, 14.556], [1.669, 5.235, 18.368], [1.891, 5.367, 20.658], [1.108, 3.153, 13.774], [3.645, 9.205, 21.138], [1.894, 2.841, 20.849], [5.394, 8.092, 20.855], [1.891, 10.616, 20.653], [9.848, 2.969, 11.519], [0.268, 8.024, 17.313], [0.141, 10.575, 22.606], [0.144, 7.768, 22.666], [7.117, 4.194, 18.831], [0.08, 1.41, 18.475], [0.144, 9.204, 21.137], [1.872, 6.095, 13.406], [7.144, 3.961, 21.144], [9.049, 10.63, 18.539], [7.145, 7.769, 22.669], [3.644, 3.956, 21.14], [0.274, 4.039, 19.031], [5.162, 10.903, 18.597], [0.145, 2.516, 22.666], [8.892, 6.622, 22.244], [5.396, 2.843, 20.855], [8.707, 7.0, 13.155], [9.378, 8.444, 14.307], [5.395, 6.62, 22.244], [8.894, 2.844, 20.852], [0.142, 5.326, 22.612], [5.525, 10.347, 13.944], [1.764, 0.517, 18.699], [2.288, 7.202, 17.563], [1.894, 8.09, 20.851], [3.745, 9.378, 18.904], [7.143, 9.21, 21.141], [9.086, 4.918, 18.475], [5.258, 7.105, 18.122], [1.242, 3.19, 10.963], [7.133, 2.978, 16.663], [7.996, 1.083, 17.135], [4.426, 8.748, 13.806], [7.989, 9.663, 14.82], [6.806, 5.624, 14.434], [5.559, 4.872, 16.565], [7.315, 0.757, 13.842], [1.419, 9.935, 11.704], [4.354, 4.788, 14.287], [7.311, 9.674, 16.646], [9.266, 4.425, 12.832], [5.242, 3.401, 13.142], [8.187, 5.853, 11.39], [8.246, 2.332, 10.434]]}, "run_times": ["melt and quench of 2 cells with the learned potential PET-MAD, 64 runs (161 atoms): 2,203 to 5,291 s each on 4 vCPUs (AMD EPYC, Intel Xeon).", "r²SCAN relaxation, 128 runs (161 atoms): 107 to 1,640 s each on 16 vCPUs (AMD EPYC, Intel Xeon).", "HSE06 single point, 4 runs (161 atoms): 355 to 599 s each on 16 vCPUs (AMD EPYC)."]}